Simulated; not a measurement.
{"formula": "Tl2PmTbSe4", "space_group": "P2/m", "property": "electric field gradients and quadrupole couplings", "method": {"name": "r²SCAN+rVV10", "program": "our DFT code", "known_error": "In our tests on 74 crystals, 83 quadrupole couplings of various elements lay typically 10% from the measured ones, and within 25% four times in five, though small ones can be far off."}, "notes": ["The gradients are for atoms at rest. Vzz is the tensor's principal value of largest size. A site's number counts its element's sites in the structure's order.", "Spin–orbit coupling is left out, which can move the gradients at and beside Tl. In our tests it moved some heavy elements' by next to nothing, and Bi's in Bi₂Se₃ by over half.", "We haven't compared a gradient at Tl1 and Tl2 with measurement, so the known error doesn't cover it.", "The remaining notes are on the crystal's structure and ground state.", "Pm and Tb are calculated as trivalent, with their 4f electrons held in the core, so those moments and levels are left out. Their PAW files are pslibrary's, regenerated with an added f projector that was set by agreement with VASP.", "The gap in r²SCAN+rVV10 is typically 20 to 30% too narrow, by our tests.", "The ground state's values with spin–orbit coupling are our DFT code's without it, plus the changes that VASP finds in r²SCAN, since our DFT code can't add it with our PAW files that hold 4f electrons in the core."], "values": {"sites": {"Tl1": {"Vzz_1e21_V_per_m2": -5.39, "asymmetry": 0.03}, "Tl2": {"Vzz_1e21_V_per_m2": -5.84, "asymmetry": 0.04}, "Pm": {"Vzz_1e21_V_per_m2": null}, "Tb": {"Vzz_1e21_V_per_m2": null}, "Se1": {"Vzz_1e21_V_per_m2": 2.73, "asymmetry": 0.39, "Vzz_axis": "at 49° to its shortest bond (to Tb)"}, "Se2": {"Vzz_1e21_V_per_m2": 2.23, "asymmetry": 0.54, "Vzz_axis": "at 54° to its shortest bond (to Tb)"}}}, "structure": {"cell": {"a": 7.27, "b": 4.196, "c": 8.055, "beta": 107.49}, "sites": [["Tl", "1a", 0, 0, 0], ["Tl", "1e", 0.5, 0.5, 0], ["Pm", "1f", 0, 0.5, 0.5], ["Tb", "1g", 0.5, 0, 0.5], ["Se", "2m", 0.2421, 0, 0.7107], ["Se", "2n", 0.2691, 0.5, 0.2918]], "relaxed_in": "r²SCAN+rVV10", "starting_structure": "a calculated one from the Alexandria database"}, "ground_state": {"method": "r²SCAN+rVV10", "program": "our DFT code", "energy_above_hull_meV_per_atom": 2, "magnetic_order_without_4f_moments": "none"}, "notes_on_the_results": {"notes": ["In 10²¹ V/m², Vzz comes out as +2.16 (asymmetry 0.46) at Pm and +1.51 (asymmetry 0.34) at Tb. That isn't given as a value, since the 4f electrons are frozen as a round shell, which leaves out their own gradient.", "By Löwdin's projections, Se1's p orbital along the axis of Vzz holds 1.54 electrons, and the two across it 1.57 each on average; Se2's p orbital along the axis of Vzz holds 1.54 electrons, and the two across it 1.58 each on average. These counts move charge from anions to cations, so they compare only between sites with like neighbours, and to about 0.03 electron. In our tests an imbalance of under 0.2 electron followed the gradient poorly."]}, "run_times": {"this_property": ["Our DFT code, r²SCAN+rVV10 single point with electric field gradients (8 atoms, 168 k-points): 34 s on 4 vCPUs (Intel Xeon).", "Our DFT code, r²SCAN+rVV10 single point (8 atoms, 168 k-points): 37 s on 4 vCPUs (Intel Xeon).", "Together these used 4.7 vCPU-minutes."]}}